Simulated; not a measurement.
{"formula": "K2TlCrCl6", "space_group": "P2_1/c", "property": "altermagnetism and spin splitting", "method": {"name": "r²SCAN+U+rVV10 (U = 1 eV on Cr)", "program": "dft", "known_error": "Its classing of a given order agreed with a second analysis for all 137 antiferromagnets in our tests, so it is as sure as the calculated order and structure."}, "notes": ["In the calculated order, spins are opposed in all of the Cr–Cr pairs at 7.00 Å and in none at 7.22 Å. The real crystal's pattern can be another.", "The values leave out spin–orbit coupling.", "The remaining notes are on the crystal's structure and ground state.", "In our tests on five chlorides and bromides, the gap in r²SCAN with a U was up to 1.5 eV too narrow.", "r²SCAN+U+rVV10 can choose the wrong magnetic order, or give one to a crystal that really has none."], "caution": "Some of these results are doubtful; see the notes after them.", "structure": {"cell": {"a": 7.002, "b": 7.67, "c": 12.527, "beta": 125.37}, "sites": [["K", "4e", 0.287, 0.0856, 0.7522], ["Tl", "2a", 0, 0, 0], ["Cr", "2d", 0.5, 0, 0.5], ["Cl", "4e", 0.1659, 0.0408, 0.2841], ["Cl", "4e", 0.2688, 0.6566, 0.0495], ["Cl", "4e", 0.4173, 0.2337, 0.0632]], "relaxed_in": "r²SCAN+U+rVV10 (U = 1 eV on Cr)", "starting_structure": "a calculated one from the Alexandria database"}, "values": {"is_altermagnet": false, "largest_spin_moment_within_a_sphere_μB": 2.76, "best_other_order_less_best_altermagnet_meV_per_magnetic_atom": -0.3}, "ground_state": {"method": "r²SCAN+U+rVV10", "program": "dft", "energy_above_hull_meV_per_atom": 30, "magnetic_order": "antiferromagnetic"}, "notes_on_the_results": {"notes": ["It isn't an altermagnet, since a translation takes one spin's atoms to the other's, which makes the two spins' bands the same at every k-point. Of the orders that were searched, the best altermagnet lies within 0.5 meV per Cr of it, which is too close to rank. That compares the best order of each sort on the structure and k-points of the search's rougher runs, and so leaves out what each gains by relaxing.", "The remaining notes are on the crystal's structure and ground state.", "The spins lie 7.0 Å or more apart and hardly couple, so they would be paramagnetic at all but the lowest temperatures."]}}